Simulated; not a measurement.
{"formula": "Ba2HfZrS6", "space_group": "Fm-3m", "property": "Bader charges", "method": {"name": "r²SCAN+rVV10, with Bader's analysis of the density", "program": "our DFT code", "known_error": "In our tests on over 100 crystals, our DFT code's and VASP's mean charges of an element differed by 0.01 e in the median, and by about 0.3 e at most, in perchlorates, where our DFT code's match a calculation with all the electrons."}, "notes": ["A Bader charge is not an oxidation state: in a salt it's usually smaller, and in an alloy it also counts how the atoms share the space.", "Our own script averages the atoms' charges, and gives any maximum of the density on a bond between two like atoms of a non-metal or metalloid to those atoms.", "The values leave out spin–orbit coupling."], "caution": "The crystal's structure or ground state is in some doubt; see the notes after the results.", "values": {"mean_charges_e": {"Ba": 1.58, "Hf": 2.26, "Zr": 2.21, "S": -1.27}, "mean_basin_volumes_Å3": {"Ba": 27.6, "Hf": 11.7, "Zr": 11.9, "S": 28.4}}, "structure": {"cell": {"a": 9.99}, "sites": [["Ba", "8c", 0.25, 0.25, 0.25], ["Hf", "4a", 0, 0, 0], ["Zr", "4b", 0.5, 0.5, 0.5], ["S", "24e", 0.249, 0, 0]], "relaxed_in": "r²SCAN+rVV10", "starting_structure": "a calculated one from the Alexandria database"}, "ground_state": {"method": "r²SCAN+rVV10", "program": "our DFT code", "energy_above_hull_meV_per_atom": 32, "magnetic_order": "none"}, "notes_on_the_results": {"notes": ["The remaining notes are on the crystal's structure and ground state.", "At its size, the gap in r²SCAN+rVV10 is typically 20 to 40% too narrow, by our tests, and can be under half the real one."]}, "run_times": {"this_property": ["Our DFT code, r²SCAN+rVV10 single point with Bader charges (10 atoms, 6×6×6 k-mesh): 21 s on 4 vCPUs (AMD EPYC)."]}}